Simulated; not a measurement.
{"formula": "ZrCoSb", "space_group": "F-43m", "property": "large polarons", "method": {"name": "r²SCAN, by Fröhlich's model and Feynman's solution of it, from the band masses, the Born charges and the vibrations at Γ", "program": "dft", "known_error": "In our tests on six simple semiconductors and halides, the electrons' coupling lay within 20% of the value that follows from measurements in five (listed by Devreese, arXiv:cond-mat/0004497) and was half of it in CuCl (whose measured phonon we took from memory), and holes, edges of d or f bands and compounds of Pb, Bi or Po weren't tested."}, "notes": ["Spin–orbit coupling is left out. Where an edge is made of the levels of Sb, other than s levels, it can change that carrier's mass severalfold, and the other values change with the mass.", "Masses are in electron masses, at the polar phonons' energy from each band edge, and α is the Fröhlich coupling. The model leaves out short-range forces, which can trap a carrier whatever its α.", "The remaining notes are on the crystal's structure and ground state.", "The gap in r²SCAN is typically 20 to 30% too narrow, by our tests."], "caution": "Some of these results are doubtful; see the notes after them.", "values": {"electron_frohlich_coupling": 0.536, "electron_polaron_binding_meV": 19, "electron_polaron_mass_m_e": 1.8, "hole_frohlich_coupling": 0.459, "hole_polaron_binding_meV": 16, "hole_polaron_mass_m_e": 1.4, "mean_longitudinal_polar_phonon_meV": 36}, "structure": {"cell": {"a": 6.065}, "sites": [["Zr", "4a", 0, 0, 0], ["Co", "4c", 0.25, 0.25, 0.25], ["Sb", "4b", 0.5, 0.5, 0.5]], "relaxed_in": "r²SCAN", "starting_structure": "a calculated one from the Open Quantum Materials Database"}, "ground_state": {"method": "r²SCAN", "program": "dft", "energy_above_hull_meV_per_atom": 0, "magnetic_order": "none"}, "notes_on_the_results": {"notes": ["ε∞ is 17.03 and ε₀ is 26.3, and 1/ε∞ − 1/ε₀, as a mean over directions, is 0.0207. The longitudinal polar modes that screen most lie at about 36 meV.", "Electrons, at X: the conductivity mass is 1.6, and α uses ⟨√m⟩² = 1.8. Summed over the polar modes, α is 0.54, and with a mean phonon of 36 meV the length √(ħ/2mω) is 7.8 Å. The polaron is bound by 19.2 meV, and its mass is 1.8. By direction and band, the masses run from about 1.2 to 4.3 or more, so one mass stands for them only roughly.", "Holes, at L: the conductivity mass is 1.3, and α uses ⟨√m⟩² = 1.3, over 2 bands. Summed over the polar modes, α is 0.46, and with a mean phonon of 36 meV the length √(ħ/2mω) is 9.1 Å. The polaron is bound by 16.4 meV, and its mass is 1.4.", "With so narrow a calculated gap, ε∞ and a light band's mass can be far off, and the polarons' values with them."]}, "run_times": {"this_property": ["r²SCAN DFPT Γ-point phonons, permittivity and Born charges with their ground state (3 atoms, 7×7×7 k-mesh, further k-points of its own for the field's response): 14 s on 4 vCPUs (AMD EPYC).", "r²SCAN single point with band energies, 3 runs (3 atoms, 6×6×6 k-mesh): from 4 s (bands at 2 k-points) to 7 s (bands at 35 k-points) on 4 vCPUs (AMD EPYC), summing to 18 s.", "Together these used 2.1 vCPU-minutes."]}}